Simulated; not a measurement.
{"formula": "Cs2HgH2Br6", "space_group": "C2/m", "property": "relaxed structure and formation energy", "method": {"name": "r²SCAN+rVV10", "program": "dft"}, "notes": ["The values with spin–orbit coupling rest on a further run, with no atom moved. All the others leave it out.", "The hull is built from a list of measured and predicted phases of these elements, in the same method. Most of those were relaxed by a learned potential and then loosely by DFT, which in a few left the potential's cell as it was.", "A label such as Br1 counts that element's sites, in the structure's order.", "Our list of phases has no other structure of this formula, so none was compared.", "The gap of a halide in r²SCAN+rVV10 is typically 25 to 35% too narrow, by our tests."], "caution": "Some of these results are doubtful; see the notes after them.", "values": {"formation_energy_eV_per_atom": -0.981, "energy_above_hull_meV_per_atom": 48, "cohesive_energy_eV_per_atom": 2.42, "band_gap_eV": 2.0, "gap_is_direct": false, "least_direct_gap_eV": 2.11, "density_g_per_cm3": 4.59, "volume_Å3_per_atom": 31.19, "magnetic_order": "none", "formation_energy_with_spin_orbit_eV_per_atom": -0.978, "band_gap_with_spin_orbit_eV": 1.98, "least_direct_gap_with_spin_orbit_eV": 2.08, "dimensions_of_bonding": 3, "is_polar": false, "nearest_neighbours_Å": {"H–Br": 1.45, "Hg–Br": 2.71, "Cs–Br": 3.74}, "neighbours": {"Cs": "11 Br at 3.74 to 4.11 Å [1 more Br at 4.76 Å]", "Hg": "6 Br (4 at 2.71 and 2 at 3.08 Å)", "H": "1 Br at 1.45 Å, facing 2 Br at 2.63 Å (Br–H···Br 129°)", "Br1": "1 H at 1.45 Å, 1 Hg at 3.08 Å and 3 Cs (2 at 3.96 and 1 at 4.10 Å)", "Br2": "1 H at 2.63 Å (bonded to another atom), 1 Hg at 2.71 Å and 4 Cs at 3.74 to 4.11 Å"}, "lowest_mixture_of_other_formulas": [{"formula": "CsH2Br3", "space_group": "C2/c", "share_of_atoms": 0.545, "formation_energy_eV_per_atom": -0.898, "structure_is_by_analogy": true}, {"formula": "CsHgBr3", "space_group": "C2/c", "share_of_atoms": 0.455, "formation_energy_eV_per_atom": -1.186, "structure_is_from": "the Materials Project"}], "energy_above_that_mixture_meV_per_atom": 48}, "structure": {"cell": {"a": 12.713, "b": 7.846, "c": 8.773, "beta": 128.35}, "sites": [["Cs", "4i", 0.2441, 0, 0.7389], ["Hg", "2a", 0, 0, 0], ["H", "4i", 0.3879, 0, 0.2711], ["Br", "4i", 0.3048, 0, 0.3315], ["Br", "8j", -0.0109, 0.241, 0.2114]], "relaxed_in": "r²SCAN+rVV10", "before_relaxation": {"source": "a calculated one from the Alexandria database", "space_group": "C2/m", "cell": {"a": 13.469, "b": 8.033, "c": 8.405, "beta": 118.65}, "sites": [["Cs", "4i", 0.2109, 0, 0.6914], ["Hg", "2a", 0, 0, 0], ["H", "4i", 0.4074, 0, 0.2362], ["Br", "4i", 0.2975, 0, 0.231], ["Br", "8j", 0.0433, 0.2368, 0.2596]]}}, "notes_on_the_results": {"notes": ["DFT reaches this structure both by itself and after a learned potential has taken the relaxation's first steps. No distortion of lower symmetry was looked for, except any that an order of spins or orbitals brings, so the crystal may be unstable against one.", "The crystal's relaxation moved far from the starting structure.", "The formation energy is relative to bcc Cs, solid Hg, H₂ molecules and solid Br₂.", "No moments survive from a start with parallel spins.", "The band gap is indirect, from the zone-boundary point k = (0, 0, 0.5) to Γ. The least direct gap lies at Γ. Here k is in the reciprocal axes of the conventional cell."], "on_the_method": {"known_error": "On compounds with a large volume per atom in our tests, it missed measured formation enthalpies by 0.06 eV per atom and volumes by 1.7% on average. Its competing phases and elements may have used any of our builds. Put on one zero, their energies agreed within 0.13 meV per atom in nine of ten, but about one magnetic run in fifty ended in another state."}}, "run_times": {"relaxation_and_ground_state": ["The learned potential PET-MAD, first guess at the structure, which DFT may not use (11 atoms): 16 s on 4 vCPUs (AMD EPYC).", "r²SCAN+rVV10 single point, 3 runs (11 atoms): from 9 s (24 k-points) to 24 s (3×3×3 k-mesh, spin-polarised) on 4 vCPUs (Intel Xeon), summing to 47 s.", "r²SCAN+rVV10 single point (11 atoms, 5×5×5 k-mesh): 8 s on 16 vCPUs (Intel Xeon).", "r²SCAN+rVV10 relaxation, 2 runs (11 atoms): 6 s (24 k-points, 2 steps) and 13 s (3×3×3 k-mesh, 8 steps) on 16 vCPUs (Intel Xeon).", "r²SCAN+rVV10 relaxation (11 atoms, 18 k-points, 12 steps): 40 s on 4 vCPUs (Intel Xeon).", "r²SCAN+rVV10 single point with band energies (11 atoms, 3×3×3 k-mesh, bands at 68 k-points): 10 s on 16 vCPUs (Intel Xeon).", "r²SCAN+rVV10 single point with band energies (11 atoms, 3×3×3 k-mesh, bands at 20 k-points): 23 s on 4 vCPUs (Intel Xeon).", "r²SCAN+rVV10+SOC single point with band energies (11 atoms, 24 k-points, bands at 11 k-points): 10 s on 16 vCPUs (Intel Xeon).", "Together these used 21 vCPU-minutes."]}}